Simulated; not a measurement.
{"material": "P-6m2 MoP(10-11) on I4/m Nb₂₁S₈(100)", "family": "joints between two conductors", "design": {"substrate": "Nb21S8", "film": "MoP", "fit": 1}, "method": "One abrupt interface between two stoichiometric slabs in vacuum, at 0 K, with the film strained to the substrate. Indices are on the axes of each space group's standard setting. Each crystal was relaxed beforehand in r²SCAN+rVV10 in VASP. The learned potential PET-MAD ranked its faces and endings, and with D3 chose the arrangement, and but for magnetic metals and some other magnets set the film's thinning and inner displacements and each slab's far face, which DFT holds as they are. r²SCAN+rVV10 in our DFT code (PAW, 480 eV, dipole correction) relaxed up to 6 Å on each side of the interface, and the same atoms of each slab alone, for up to three pairs of endings. The values are those of the pair with the highest work of separation less the cost of its two cuts, which is the potential's less what the bare slabs gain in DFT.", "check_against_measurements": {"summary": "The works were compared with published values for 30 pairs. The 6 pairs of solid elements, whose values rest on estimated surface energies, were 0.27 J/m² off (root mean square), but the 24 of a metal on a carbide, nitride or boride, mostly measured as liquid drops and then raised by 28% (the median by which the solid metals' calculated surface energies exceed their liquids' measured surface tensions), were 1.3 J/m² too high on average, and their differences hardly beat predicting none (1.15 against 1.26 J/m²). The work functions of 41 faces, nearly all of elements, were 0.31 eV off, and 0.11 eV too low on average. Works between other compounds, and the distance, are unchecked. About a fifth of the library was added after this comparison: most of its magnets, ordered alloys and semimetals, every crystal of over 24 atoms, and those with Pr, Nd or a noble gas.", "properties": {"work of separation": {"bar": "missed, with an error in a change of 1.18 J/m², against a bar of 0.45 and 1.44 for predicting no change", "least_change_taken_as_resolved": "1.45 J/m²"}, "contact potential": {"bar": "missed, with an error in a change of 0.41 eV, against a bar of 0.30 and 0.82 for predicting no change", "least_change_taken_as_resolved": "0.45 eV"}}}, "warnings": ["Only those faces of Nb₂₁S₈ that have small cells were tried, so it may have one of lower energy.", "Nothing tests how far the two crystals would react in time, or whether this interface could be grown. Other faces, endings or oxygen contents can give very different values."], "substrate": {"formula": "Nb21S8", "space_group": "I4/m", "lattice_lengths_A": [16.8, 16.8, 3.359], "face": "(100)", "cells_in_the_ending": 1, "outer_planes_before_relaxing": "NbS, Nb₃ at 0.5 Å, NbS₂ at 1.5 Å, Nb at 1.8 Å", "on_the_relaxed_bare_face": "each element's outermost atom lies at a depth of 0.0 Å for S and 0.2 Å for Nb", "bare_work_function_eV": 3.92}, "film": {"formula": "MoP", "space_group": "P-6m2", "lattice_lengths_A": [3.229, 3.229, 3.18], "face": "(10-11)", "cells_in_the_ending": 1, "outer_planes_before_relaxing": "Mo, P at 0.4 Å, Mo at 2.1 Å, P at 2.5 Å", "on_the_relaxed_bare_face": "each element's outermost atom lies at a depth of 0.0 Å for Mo and 0.1 Å for P", "note": "The lattice lengths are the unstrained crystal's, and the bare levels the strained film's.", "bare_work_function_eV": 4.22}, "fit": "4 cells of MoP(10-11) on 1 of Nb₂₁S₈(100), with [1-210] along [001], in 56.4 Å² and 106 atoms; the film is strained by +4.0% and −0.8% in the plane and −0.6% along its normal", "values": {"work_of_separation_J_per_m2": 3.84, "shortest_distance_across_A": 2.43, "contact_potential_eV": 0.3}, "standard_errors": {}, "definitions": {"work_of_separation_J_per_m2": "The energy to part the interface into two relaxed slabs, with the film still strained.", "shortest_distance_across_A": "The shortest distance between an atom of the substrate and one of the film.", "contact_potential_eV": "The film's work function less the substrate's, on the bare faces that join."}, "search": ["the learned potential PET-MAD, with D3's dispersion, relaxed 32 placings, and has a work of separation of 4.00 J/m² for this one", "Nb₂₁S₈ ends, before relaxing and in one cell of its face, in NbS, Nb₃ at 0.5 Å, NbS₂ at 1.5 Å, Nb at 1.8 Å", "MoP ends, before relaxing and in one cell of its face, in Mo, P at 0.4 Å, Mo at 2.1 Å, P at 2.5 Å"], "other_endings": [], "bonding": "shortest distance across 2.43 Å (P–Nb, the film's atom first); contacts within 1.17 times their covalent radii and 0.7 Å of both atoms' shortest: P–Nb 8.9 per nm² at 2.43–2.83 Å, Mo–S 5.3 per nm² at 2.54–2.55 Å, Mo–Nb 8.9 per nm² at 2.58–3.04 Å", "structure": {"cell_A": [[3.359, 0.0, 0.0], [0.0, 16.8, 0.0], [0.0, 0.0, 43.2]], "symbols": "Nb S Nb Nb Nb S S Nb Nb Nb S Nb Nb Nb Nb Nb Nb Nb S Nb Nb Nb S S Nb Nb Nb S Nb Nb S Nb Nb Nb S S Nb Nb Nb S Nb Nb Nb Nb Nb Nb Nb S Nb Nb Nb S S Nb Nb Nb S Nb P Mo P Mo P Mo P Mo P Mo P Mo P Mo P Mo P Mo P Mo P Mo P Mo P Mo P Mo P Mo P Mo P Mo P Mo P Mo P Mo P Mo P Mo P Mo P Mo", "substrate_atoms": 58, "positions_from_the_learned_potential_A": [[0.01, 16.41, 7.64], [1.69, 14.49, 7.55], [1.69, 5.26, 8.07], [1.69, 11.93, 8.39], [1.69, 1.81, 8.18], [1.68, 9.43, 8.73], [0.01, 3.57, 8.82], [0.0, 7.48, 9.08], [0.01, 13.76, 9.31], [1.68, 15.96, 9.85], [1.68, 6.04, 10.25], [0.0, 1.37, 10.37], [3.36, 10.68, 10.25], [1.68, 3.72, 10.86], [1.68, 8.41, 11.17], [1.68, 13.02, 11.57], [3.36, 6.15, 12.07], [3.36, 15.41, 12.08], [1.68, 10.68, 12.27], [1.68, 0.83, 12.59], [3.36, 3.11, 13.18], [3.36, 9.22, 13.48], [0.0, 13.22, 13.49], [1.68, 7.32, 13.52], [1.68, 14.84, 14.33], [1.68, 5.07, 14.43], [1.68, 11.61, 14.55], [1.68, 2.27, 14.8], [3.36, 0.32, 14.96], [1.68, 8.08, 15.88], [3.36, 6.13, 16.03], [3.36, 13.59, 16.28], [0.0, 3.34, 16.41], [3.36, 10.36, 16.51], [3.36, 1.08, 17.31], [1.68, 11.98, 17.35], [1.68, 15.98, 17.36], [1.68, 5.29, 17.66], [3.36, 7.54, 18.2], [3.36, 14.54, 18.57], [1.68, 9.79, 18.7], [1.68, 2.22, 18.79], [3.36, 12.21, 19.27], [3.36, 16.77, 19.76], [3.36, 4.52, 19.81], [1.68, 14.6, 20.53], [1.67, 7.01, 20.34], [3.36, 2.16, 20.74], [0.0, 9.26, 20.82], [1.69, 11.51, 21.47], [1.68, 0.8, 22.61], [1.68, 4.83, 21.72], [0.0, 15.7, 22.21], [3.36, 6.43, 22.59], [0.0, 13.31, 22.69], [0.0, 3.32, 22.87], [0.0, 10.68, 23.1], [1.68, 8.8, 23.0], [3.36, 8.45, 35.65], [3.36, 10.88, 35.14], [1.68, 10.27, 33.54], [3.36, 8.47, 33.16], [1.68, 7.87, 31.46], [1.68, 10.28, 31.09], [3.36, 9.71, 29.42], [1.68, 7.9, 29.06], [1.68, 11.53, 27.27], [0.0, 9.73, 27.03], [1.68, 9.07, 25.41], [0.0, 7.35, 25.06], [3.36, 0.05, 35.65], [3.36, 2.48, 35.14], [1.68, 1.87, 33.54], [3.36, 0.07, 33.16], [1.68, 16.27, 31.46], [1.68, 1.88, 31.09], [3.36, 1.27, 29.35], [1.68, 16.3, 28.98], [1.68, 3.11, 27.33], [3.36, 1.31, 26.91], [1.68, 0.66, 25.07], [0.0, 15.79, 24.72], [1.68, 4.25, 35.65], [1.68, 6.68, 35.14], [3.36, 6.07, 33.54], [1.68, 4.27, 33.16], [3.36, 3.67, 31.46], [3.36, 6.08, 31.09], [1.68, 5.47, 29.36], [3.36, 3.69, 29.02], [3.36, 7.25, 27.4], [1.68, 5.51, 26.91], [3.36, 4.91, 24.93], [1.68, 3.07, 24.95], [1.68, 12.65, 35.65], [1.68, 15.08, 35.14], [3.36, 14.47, 33.54], [1.68, 12.67, 33.16], [3.36, 12.07, 31.46], [3.36, 14.48, 31.09], [1.68, 13.9, 29.35], [3.36, 12.12, 29.01], [3.36, 15.71, 27.21], [1.68, 13.93, 26.88], [0.0, 13.37, 25.15], [1.68, 11.52, 24.82]], "relaxed_positions_A": [[0.01, 16.41, 7.64], [1.69, 14.49, 7.55], [1.69, 5.26, 8.07], [1.69, 11.93, 8.39], [1.69, 1.81, 8.18], [1.68, 9.43, 8.73], [0.01, 3.57, 8.82], [0.0, 7.48, 9.08], [0.01, 13.76, 9.31], [1.68, 15.96, 9.85], [1.68, 6.04, 10.25], [0.0, 1.37, 10.37], [3.36, 10.68, 10.25], [1.68, 3.72, 10.86], [1.68, 8.41, 11.17], [1.68, 13.02, 11.57], [3.36, 6.15, 12.07], [3.36, 15.41, 12.08], [1.68, 10.68, 12.27], [1.68, 0.83, 12.59], [3.36, 3.11, 13.18], [3.36, 9.22, 13.48], [0.0, 13.22, 13.49], [1.68, 7.32, 13.52], [1.68, 14.84, 14.33], [1.68, 5.07, 14.43], [1.68, 11.61, 14.55], [1.68, 2.27, 14.8], [3.36, 0.32, 14.96], [1.68, 8.08, 15.88], [3.36, 6.13, 16.03], [3.36, 13.59, 16.28], [0.0, 3.34, 16.41], [3.36, 10.36, 16.51], [3.36, 1.08, 17.31], [1.68, 11.98, 17.35], [1.68, 15.98, 17.36], [1.68, 5.29, 17.66], [3.36, 7.56, 18.2], [3.36, 14.54, 18.57], [1.68, 9.77, 18.74], [1.68, 2.25, 18.76], [3.36, 12.2, 19.27], [3.36, 16.81, 19.75], [3.36, 4.52, 19.84], [1.68, 14.62, 20.51], [1.68, 7.01, 20.33], [3.36, 2.16, 20.78], [0.0, 9.23, 20.85], [1.68, 11.53, 21.5], [1.68, 0.76, 22.58], [1.68, 4.82, 21.72], [-0.0, 15.68, 22.22], [3.36, 6.45, 22.65], [0.0, 13.32, 22.74], [-0.0, 3.36, 22.91], [0.0, 10.67, 23.14], [1.68, 8.8, 23.05], [3.36, 8.41, 35.69], [3.36, 10.85, 35.19], [1.68, 10.23, 33.59], [3.36, 8.43, 33.21], [1.68, 7.83, 31.5], [1.68, 10.25, 31.14], [3.36, 9.69, 29.47], [1.68, 7.88, 29.1], [1.68, 11.52, 27.33], [-0.0, 9.71, 27.08], [1.68, 9.04, 25.47], [0.0, 7.3, 25.09], [3.36, 0.01, 35.69], [3.36, 2.45, 35.19], [1.68, 1.83, 33.59], [3.36, 0.03, 33.21], [1.68, 16.23, 31.5], [1.68, 1.85, 31.14], [3.36, 1.24, 29.4], [1.68, 16.28, 29.02], [1.68, 3.07, 27.38], [3.36, 1.28, 26.95], [1.68, 0.64, 25.09], [-0.0, 15.76, 24.76], [1.68, 4.21, 35.69], [1.68, 6.65, 35.19], [3.36, 6.03, 33.59], [1.68, 4.23, 33.21], [3.36, 3.63, 31.5], [3.36, 6.05, 31.14], [1.68, 5.45, 29.41], [3.36, 3.67, 29.07], [3.36, 7.25, 27.46], [1.68, 5.49, 26.93], [3.36, 4.87, 25.0], [1.68, 3.04, 24.99], [1.68, 12.61, 35.69], [1.68, 15.05, 35.19], [3.36, 14.43, 33.59], [1.68, 12.63, 33.21], [3.36, 12.03, 31.5], [3.36, 14.45, 31.14], [1.68, 13.88, 29.4], [3.36, 12.1, 29.05], [3.36, 15.7, 27.25], [1.68, 13.91, 26.93], [-0.0, 13.33, 25.2], [1.68, 11.49, 24.88]], "largest_force_eV_per_A": 0.029}, "run_times": ["structure search with the learned potential PET-MAD and D3 (106 atoms): 146 s on 16 vCPUs (Intel Xeon).", "r²SCAN+rVV10 relaxation of a slab in our DFT code, 3 runs (48 to 106 atoms): 119 to 757 s each on 16 vCPUs (AMD EPYC, Intel Xeon).", "r²SCAN+rVV10 single point of a slab in our DFT code, 3 runs (48 to 106 atoms): 15 to 175 s each on 16 vCPUs (AMD EPYC)."]}